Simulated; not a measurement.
{"formula": "Y2ScB6", "space_group": "Pbam", "property": "optical response and colour of a metal", "method": {"name": "r²SCAN", "program": "dft", "known_error": "In our tests on 21 metals, its reflectance near 633 nm missed the measured one by 4 percentage points in the median, but by 19 to 28 in copper, TiN and AuAl₂, and in an earlier test by 38 in VN."}, "notes": ["The spectrum is that of independent particles, without local fields or spin–orbit coupling. The free electrons' damping isn't calculated, but taken as 0.1 eV. The transitions between bands are smeared by 0.1 eV, and their lifetimes, which would smooth peaks and dips, are left out.", "A reflectance is a flat surface's at normal incidence, and the colour is that of its mirror reflection in daylight. They and ε are means over polarisations. The film is free-standing and has that mean ε, and the sunlight is AM1.5G. The sphere is far smaller than the wavelength, and a value for a range is a mean over photon energy.", "The lowest plasmon is taken as the first energy at which ε₁ rises through zero with an ε₂ under 2, or under 5 if that zero is sharp. The strongest peak of energy loss can lie far higher. Over 8 eV ε₁ often grazes zero, so the plasmon can be many eV wide, and another zero could have counted. Its energy hasn't been tested against measurement."], "structure": {"cell": {"a": 9.4, "b": 11.741, "c": 3.789}, "sites": [["Y", "4g", 0.0583, 0.1261, 0], ["Y", "4g", 0.183, 0.4117, 0], ["Sc", "4g", 0.1368, 0.6773, 0], ["B", "4h", 0.0241, 0.2888, 0.5], ["B", "4h", 0.0492, 0.5632, 0.5], ["B", "4h", 0.1045, 0.9694, 0.5], ["B", "4h", 0.1301, 0.8168, 0.5], ["B", "4h", 0.2066, 0.2377, 0.5], ["B", "4h", 0.2493, 0.0772, 0.5]], "relaxed_in": "r²SCAN", "starting_structure": "a calculated one from the Open Quantum Materials Database"}, "values": {"unscreened_plasma_energy_of_free_electrons_eV": 2.64, "least_unscreened_plasma_energy_over_polarisations_eV": 2.2, "polarisation_of_plasmon_and_onset": "along c", "lowest_plasmon_eV": 17.17, "interband_onset_eV": null, "reflectance_percent": {"450 nm": 43, "550 nm": 43, "633 nm": 41, "650 nm": 42}, "permittivity_at_633_nm": {"ε1": 6.7, "ε2": 13}, "interband_ε2": {"0.5 eV": 37, "0.75 eV": 23, "1 eV": 14, "1.25 eV": 12, "1.5 eV": 13, "2 eV": 13, "3 eV": 11, "5 eV": 7.8}, "colour_CIELAB": {"L*": 71, "a*": -1, "b*": 0, "C*": 1}, "sunlight_absorbed_by_an_opaque_piece_percent": 55, "daylight_through_a_10_nm_film_percent": 32, "width_of_hyperbolic_range_eV": 0.0, "absorption_of_a_small_sphere_in_water_um2_per_um3": {"400 to 700 nm": 15, "700 to 1350 nm": 7.3}, "mean_interband_ε2_from_800_to_2500_nm": 18}, "ground_state": {"method": "r²SCAN", "program": "dft", "energy_above_hull_meV_per_atom": 93, "magnetic_order": "none"}, "notes_on_the_results": {"notes": ["The free electrons' plasma energy is 2.64 eV (2.3 along a, 2.2 along b and 3.3 along c). The plasmon is given for light polarised along c, where the crystal conducts best. That polarisation's ε₁ first rises through zero at 1.26 eV, but with an ε₂ of 9.8 that is too damped to count as a plasmon. The lowest zero that is sharp, or has little loss, is the plasmon at 17.17 eV.", "For light polarised along c, the ε₂ of the transitions between bands is already over 1 at 0.3 eV, the lowest energy that is looked at, so no onset is given. A clear window, in which it stays under 1 just above the plasmon, is looked for only where the plasmon lies under 5 eV.", "At 633 nm, depending on the polarisation, it reflects 39% along a, 44% along b and 41% along c, a contrast of 4 points by the unrounded values.", "Between 0.5 and 5 eV, a small sphere of it in water absorbs with its most prominent peak at 1.26 eV, where its cross-section for each volume is 8.1 μm² per μm³ and ε is −0.04 + 9.8i for the polarisation that absorbs most. By 5 eV that cross-section has risen further, to 44. The sphere's plasmon needs ε₁ near −3.5 and a small ε₂.", "From 0.84 eV to 1.26 eV, ε₁ is negative for one polarisation and positive for another, and that is the widest of several such stretches. But to count as hyperbolic it has to be larger in size than ε₂ in both, and no such range is 0.05 eV wide. Within that stretch it comes nearest at 0.99 eV, where ε is 5.8 + 13i along a, −1.8 + 18i along b and −5.6 + 13i along c."]}, "run_times": {"this_property": ["r²SCAN single point with independent-particle optics (36 atoms, 162 k-points, 299 bands, k·p interpolation between the k-points): 3.4 min on 16 vCPUs (Intel Xeon)."]}}